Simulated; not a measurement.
{"formula": "Ni8Pt2Sn", "space_group": "C2/m", "property": "electric field gradients and quadrupole couplings", "method": {"name": "r²SCAN", "program": "our DFT code", "known_error": "These runs use our DFT code's usual PAW data, as the ground state did."}, "notes": ["The gradients are for atoms at rest. Vzz is the tensor's principal value of largest size. A coupling is the size of eQVzz/h, for the isotope's tabulated quadrupole moment Q (Stone, IAEA, INDC(NDS)-0833, 2021). A site's number counts its element's sites in the structure's order.", "Spin–orbit coupling is left out, which can move the gradients at and beside Pt and Sn. In our tests it moved some heavy elements' by next to nothing, and Bi's in Bi₂Se₃ by over half.", "We haven't compared a gradient at Pt with measurement, so the known error doesn't cover it.", "The gradients are those of the magnetic state, whose order, uneven filling of the orbitals or slight distortion can give a site a gradient or an asymmetry that the structure's symmetry forbids. Where it makes a site's atoms differ, the largest is given. An NQR line leaves out the hyperfine field of that order, which would split it.", "The remaining notes are on the crystal's structure and ground state.", "r²SCAN can give a metal moments that are too large, or that the real one lacks, and can choose the wrong order."], "caution": "Some of these results are doubtful; see the notes after them.", "values": {"sites": {"Ni1": {"Vzz_1e21_V_per_m2": -2.19, "asymmetry": 0.52, "isotope": "61Ni", "quadrupole_coupling_size_MHz": 8.58, "highest_NQR_line_MHz": 4.47}, "Ni2": {"Vzz_1e21_V_per_m2": -1.05, "asymmetry": 0.46, "isotope": "61Ni", "quadrupole_coupling_size_MHz": 4.11, "highest_NQR_line_MHz": 2.13}, "Ni3": {"Vzz_1e21_V_per_m2": 0.78, "asymmetry": 0.42, "isotope": "61Ni", "quadrupole_coupling_size_MHz": 3.04, "highest_NQR_line_MHz": 1.57}, "Ni4": {"Vzz_1e21_V_per_m2": 1.68, "asymmetry": 0.7, "isotope": "61Ni", "quadrupole_coupling_size_MHz": 6.56, "highest_NQR_line_MHz": 3.54}, "Pt": {"Vzz_1e21_V_per_m2": 3.71, "asymmetry": 0.73, "Vzz_axis": "at 39° to its shortest bond (to Ni)"}, "Sn": {"Vzz_1e21_V_per_m2": -1.46, "asymmetry": 0.87}}}, "structure": {"cell": {"a": 13.128, "b": 3.676, "c": 5.795, "beta": 105.76}, "sites": [["Ni", "4i", 0.0886, 0, 0.4605], ["Ni", "4i", 0.1828, 0, 0.9115], ["Ni", "4i", 0.3623, 0, 0.8171], ["Ni", "4i", 0.4563, 0, 0.2826], ["Pt", "4i", 0.277, 0, 0.3561], ["Sn", "2a", 0, 0, 0]], "relaxed_in": "r²SCAN", "starting_structure": "a calculated one from the Alexandria database"}, "ground_state": {"method": "r²SCAN", "program": "our DFT code", "energy_above_hull_meV_per_atom": 70, "magnetic_order": "ferromagnetic"}, "notes_on_the_results": {"notes": ["By Löwdin's projections in our DFT code, Pt's d orbitals hold 9.04 electrons, and dxy + dx²−y² − (dxz + dyz)/2 − dz² is −0.01, with z along the axis of Vzz. These counts move charge from anions to cations, so they compare only between sites with like neighbours, and to about 0.03 electron. A positive imbalance makes Vzz more positive, but uneven p orbitals, which aren't counted, often outweigh it.", "The gradient at Pt is what is left of large parts that cancel.", "The gradient at Ni1, Ni2, Ni3 and Ni4 is less sure than the known error says. In our repeats of gradients over 0.3 × 10²¹ V/m² that passed our other checks, our DFT code's and VASP's sizes differed by over a quarter at 17 of 48 sites of Ni, against 4% of the sites of most other elements.", "At Ni1, Ni2, Ni3, Ni4 and Sn, a coarser mesh of k-points may change the gradient by up to a quarter, or by 0.04 × 10²¹ V/m² where it is small.", "Where the asymmetry is near 1, Vzz's sign and axis say little."]}, "run_times": {"this_property": ["Our DFT code, r²SCAN single point with electric field gradients (11 atoms, 1,440 k-points, spin-polarised): 4.2 min on 16 vCPUs (Intel Xeon).", "Our DFT code, r²SCAN single point with electric field gradients on a coarser k-mesh as a check (11 atoms, 756 k-points, spin-polarised): 75 s on 16 vCPUs (Intel Xeon).", "Our DFT code, r²SCAN single point (11 atoms, 864 k-points, spin-polarised): 99 s on 16 vCPUs (AMD EPYC).", "Together these used 1.9 vCPU-hours."]}}